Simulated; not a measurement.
{"formula": "Ca2Co(BO3)2", "space_group": "C2/m", "property": "band gap", "method": {"name": "HSE06, without phonons or spin–orbit coupling", "program": "dft", "known_error": "In our tests on 44 magnetic insulators of 3d metals, HSE06 missed the measured gap, mostly an edge of absorption, by 0.7 eV on average, and was usually too wide."}, "notes": ["Whether the gap is direct is judged in the zone of the magnetic cell, which is twice as large as the crystal's primitive cell and folds its bands.", "Excitations within a partly filled d shell can absorb light far below this gap.", "The remaining notes are on the crystal's structure and ground state.", "r²SCAN+U can choose the wrong magnetic order, or give one to a crystal that really has none."], "structure": {"cell": {"a": 8.651, "b": 5.053, "c": 5.929, "beta": 117.69}, "sites": [["Ca", "4i", 0.2029, 0, 0.6832], ["Co", "2a", 0, 0, 0], ["B", "4i", 0.4497, 0, 0.2422], ["O", "4i", 0.2727, 0, 0.1349], ["O", "8j", 0.0439, 0.2663, 0.2944]], "relaxed_in": "r²SCAN+U (U = 2.3 eV on Co)", "starting_structure": "a calculated one from the Alexandria database"}, "values": {"band_gap_eV": 4.78, "gap_type": "indirect, but nearly direct", "least_direct_gap_eV": 4.79, "sizes_of_the_largest_moments_within_atomic_spheres_μB": {"Co": 2.64}}, "ground_state": {"method": "r²SCAN+U", "program": "dft", "energy_above_hull_meV_per_atom": 20, "band_gap_eV": 3.67, "magnetic_order": "antiferromagnetic"}, "run_times": {"this_property": ["HSE06 single point with band energies (22 atoms, 24 k-points, bands at 7 k-points, spin-polarised): 32 s on 16 vCPUs (AMD EPYC)."]}}